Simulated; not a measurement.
{"material": "TiSb on AlGaAs₂(001)", "family": "metallic compounds on III–V and II–VI semiconductors", "design": {"semiconductor": "AlGaAs2", "face": "(001)", "contact": "TiSb"}, "name": "TiSb on AlGaAs₂(001)", "semiconductor": "AlGaAs2", "semiconductor_face": "(001)", "contact": "TiSb", "contact_structure": "relaxed from COD 1531830", "contact_space_group": "P6_3/mmc", "spin": "none, so any magnetic order is left out", "terminating_element": null, "segregated_element": null, "method": "Periodic cells of alternating semiconductor and contact, each with two interfaces and its own orientation of the contact, which takes the strain. The learned potential PET-MAD chose each cell's endings and arrangement. Our DFT code then relaxed all but the semiconductor's middle in r²SCAN (with that build's own PAW datasets, at 480 eV). That build's own runs of the bulk crystals set its energies and levels against tables of the crystals' lattices, energies of formation and HSE06 band edges. Those tables and the comparison with measurements were made beforehand, with older builds of our DFT code. A barrier joins r²SCAN's Fermi level to the bulk's HSE06 band edges through the electrostatic potential in that middle, with spin–orbit coupling in the valence edge. It and the interface energy are means of the cell's two interfaces. The interface energy is against the bulk semiconductor and the strained contact, whose strain energy is the learned potential's, at the chemical potentials given, which are in the middle of any range that is left free, and against the pure element for any added atoms. That with no reservoir has each cell at the potentials that favour it least, of those that the two crystals allow with the difference between the two mixed elements held as given. A relaxation has settled once its forces are under 0.12 eV/Å and the next step promises under 0.03 eV, or once they are under 0.35 eV/Å and two steps have gained under 0.03 eV.", "check_against_measurements": {"summary": "This method failed its comparison with measurements on such contacts. Against 47 published barriers of cleanly laid contacts on III–V crystals, nearly all pure metals and two on an antimony-covered face, it was 0.30 eV off (root mean square), and 0.19 eV too low on average. The difference between two contacts on one crystal was 0.22 eV off, which is worse than the 0.17 eV of predicting none, though the difference between two semiconductors under one metal did beat that. These compounds, the ordered alloys and interface energies are unchecked. So these values are this method's, and aren't known to be a real contact's.", "properties": {}}, "notes": ["arsenic's chemical potential is against its layers as r²SCAN relaxed them, which lie much further apart than in grey arsenic", "every interface is clean and at 0 K; the search lets the outer 3 to 4 Å of each crystal mix, which for a reactive metal can take up most or all of the contact, as that may be only 11 Å thick", "the search is short and can miss the lowest arrangement, and the barriers have no image lowering or band bending", "the k-mesh is shifted to leave out the zone's centre, so states at a band's very edge aren't sampled; a negative barrier means that the Fermi level lies in the band, and its size is rough", "VASP supplied the band edges' small steps from the k-mesh to the true extrema, and the spin–orbit shift", "the two mixed elements' chemical potentials differ as the energies of formation of AlAs and GaAs do, or as nearly as the contact allows", "AlGaAs₂ is an ordered crystal, which stands for the alloy with equal parts", "a parent compound's calculated gap is 0.2 to 0.4 eV too narrow, so this crystal's is probably narrower than the real alloy's"], "caution": "Some of these results are doubtful; see the notes after them.", "electron_barrier_eV": 0.84, "hole_barrier_eV": 0.9, "hse06_band_gap_eV": 1.74, "interface_energy_J_per_m2": 0.42, "interface_energy_with_no_reservoir_J_per_m2": 1.02, "values_are": "means over the cells", "cells_without_a_result": 0, "barrier_standard_error_eV": 0.14, "barrier_standard_error_is": "from the 0.14 eV by which such a contact's cells usually scatter", "chemical_potentials_against_the_elements_eV": {"Al": -0.79, "Ga": -0.45, "As": -0.45, "Ti": -0.58, "Sb": -0.58}, "cells": [{"contact_face": "(10-10)", "contact_strains_percent": [-1.1, -2.5], "area_angstrom2": 96.7, "formula": "Al24As54Ga24Sb26Ti34", "electron_barrier_eV": 0.84, "hole_barrier_eV": 0.9, "interface_energy_J_per_m2": 0.42, "k_mesh": [4, 2, 1], "largest_force_eV_per_angstrom": 0.109, "relaxation_settled": true, "thickest_mixed_layer_angstrom": 1.7, "contact_atoms": 60, "contact_atoms_over_3.6_angstrom_from_the_semiconductors": 38, "structure_from_the_learned_potential": {"lattice_angstrom": [[8.029, 0.0, 0.0], [0.0, 12.044, 0.0], [2.08, 0.144, 37.128]], "species": ["Sb", "Sb", "Sb", "Sb", "Sb", "Sb", "Sb", "Sb", "Ti", "Ti", "Ti", "Ti", "Ti", "Ti", "Ti", "Ti", "As", "As", "As", "As", "As", "As", "Ti", "Al", "Al", "Al", "Al", "Al", "Al", "As", "As", "As", "As", "As", "As", "Ga", "Ga", "Ga", "Ga", "Ga", "Ga", "As", "As", "As", "As", "As", "As", "Al", "Al", "Al", "Al", "Al", "Al", "As", "As", "As", "As", "As", "As", "Ga", "Ga", "Ga", "Ga", "Ga", "Ga", "As", "As", "As", "As", "As", "As", "Al", "Al", "Al", "Al", "Al", "Al", "As", "As", "As", "As", "As", "As", "Ga", "Ga", "Ga", "Ga", "Ga", "Ga", "As", "As", "As", "As", "As", "As", "Al", "Al", "Al", "Al", "Al", "Al", "As", "As", "As", "As", "As", "As", "Ga", "Ga", "Ga", "Ga", "Ga", "Ga", "Ti", "As", "As", "As", "As", "As", "Sb", "As", "Sb", "Ti", "Ti", "Ti", "Ti", "Ti", "Ti", "Ti", "Ti", "Sb", "Sb", "Sb", "Sb", "Sb", "Sb", "Sb", "Sb", "Ti", "Ti", "Ti", "Ti", "Ti", "Ti", "Ti", "Ti", "Sb", "Sb", "Sb", "Sb", "Sb", "Sb", "Sb", "Sb", "Ti", "Ti", "Ti", "Ti", "Ti", "Ti", "Ti", "Ti"], "cartesian_positions_angstrom": [[1.968, 6.996, -15.136], [5.973, 7.011, -15.136], [1.974, 0.831, -15.127], [5.965, 0.885, -15.13], [3.975, 3.608, -14.095], [-0.042, 3.724, -14.057], [-0.039, 9.733, -13.941], [3.972, 9.69, -13.954], [2.066, 5.331, -12.904], [5.897, 5.329, -12.914], [1.896, 2.261, -12.657], [6.051, 2.259, -12.642], [2.0, 11.363, -12.673], [5.946, 11.357, -12.71], [1.923, 8.259, -12.456], [6.041, 8.26, -12.455], [3.983, 6.816, -12.105], [-0.034, 6.614, -11.988], [3.973, 0.778, -11.921], [-0.054, 0.724, -11.87], [2.369, 3.981, -10.789], [5.581, 3.989, -10.786], [-0.037, 4.563, -10.412], [5.982, 9.699, -10.107], [1.997, 9.698, -10.103], [2.068, 6.793, -10.003], [5.906, 6.794, -10.006], [2.103, 1.697, -9.913], [6.055, 1.737, -9.9], [-0.022, 10.058, -8.66], [3.995, 10.008, -8.62], [8.092, 1.985, -8.511], [3.994, 6.152, -8.543], [-0.018, 6.155, -8.508], [4.067, 1.868, -8.44], [4.027, 4.038, -7.192], [-0.002, 11.97, -7.091], [4.003, 8.092, -7.09], [0.018, 4.026, -7.08], [4.017, 11.923, -7.067], [-0.014, 8.21, -7.052], [6.028, -0.021, -5.663], [6.011, 4.025, -5.705], [6.006, 8.04, -5.658], [2.004, -0.02, -5.667], [2.046, 4.025, -5.701], [2.003, 8.041, -5.659], [6.022, 10.037, -4.256], [6.022, 2.007, -4.256], [6.022, 6.022, -4.256], [2.007, 10.037, -4.256], [2.007, 2.007, -4.256], [2.007, 6.022, -4.256], [0.0, 10.037, -2.844], [0.0, 2.007, -2.844], [0.0, 6.022, -2.844], [4.015, 10.037, -2.844], [4.015, 2.007, -2.844], [4.015, 6.022, -2.844], [0.0, 0.0, -1.422], [8.029, 4.015, -1.422], [8.029, 8.029, -1.422], [4.015, 12.044, -1.422], [4.015, 4.015, -1.422], [4.015, 8.029, -1.422], [6.022, 0.0, -0.0], [6.022, 4.015, -0.0], [6.022, 8.029, -0.0], [2.007, 0.0, -0.0], [2.007, 4.015, -0.0], [2.007, 8.029, -0.0], [6.022, 10.037, 1.411], [6.022, 2.007, 1.411], [6.022, 6.022, 1.411], [2.007, 10.037, 1.411], [2.007, 2.007, 1.411], [2.007, 6.022, 1.411], [0.0, 10.037, 2.822], [0.0, 2.007, 2.822], [0.0, 6.022, 2.822], [4.015, 10.037, 2.822], [4.015, 2.007, 2.822], [4.015, 6.022, 2.822], [0.0, 0.0, 4.245], [8.029, 4.015, 4.245], [8.029, 8.029, 4.245], [4.015, 12.044, 4.245], [4.015, 4.015, 4.245], [4.015, 8.029, 4.245], [6.018, -0.08, 5.67], [6.027, 3.998, 5.632], [6.03, 8.081, 5.693], [2.008, -0.026, 5.71], [2.002, 4.015, 5.623], [2.004, 8.057, 5.727], [5.975, 1.953, 6.982], [6.029, 6.028, 6.997], [2.023, 2.04, 7.036], [1.996, 5.982, 7.052], [6.018, 10.034, 7.225], [2.025, 10.046, 7.22], [7.995, 2.059, 8.328], [4.035, 5.885, 8.38], [4.012, 2.016, 8.428], [8.011, 6.102, 8.461], [0.009, 10.237, 8.708], [4.024, 10.046, 8.721], [7.207, 3.936, 9.598], [4.722, 3.95, 9.779], [4.052, 7.817, 9.803], [0.006, 0.33, 9.996], [4.027, 0.18, 10.035], [0.034, 8.771, 10.683], [0.019, 6.188, 10.921], [2.02, 0.655, 11.399], [6.033, 0.645, 11.413], [2.228, 7.21, 11.355], [5.86, 7.225, 11.39], [4.065, 4.008, 12.229], [0.012, 3.883, 12.284], [0.027, 10.16, 12.754], [4.043, 9.941, 12.707], [2.22, 2.407, 13.204], [2.206, 5.46, 13.375], [5.882, 2.398, 13.235], [5.88, 5.468, 13.443], [2.006, 11.471, 13.69], [6.078, 11.467, 13.697], [1.796, 8.494, 13.478], [6.292, 8.498, 13.51], [0.032, 1.158, 14.732], [0.039, 6.812, 14.732], [4.037, 1.064, 14.799], [4.031, 7.154, 14.73], [2.054, 9.838, 15.969], [2.043, 3.829, 15.774], [6.028, 9.853, 15.981], [6.038, 3.824, 15.793], [0.03, 5.372, 17.038], [0.041, 11.508, 16.909], [4.039, 5.429, 16.927], [4.028, 11.485, 16.982], [0.021, 8.398, 17.193], [0.031, 2.459, 17.272], [4.046, 8.421, 17.334], [4.039, 2.457, 17.297], [2.033, 6.811, 18.37], [2.023, 0.811, 18.378], [6.048, 6.797, 18.378], [6.059, 0.796, 18.356], [0.033, 10.088, 19.442], [0.032, 4.04, 19.548], [4.04, 10.121, 19.511], [4.04, 4.112, 19.5], [6.066, 5.483, 20.929], [6.087, 11.454, 20.909], [2.023, 5.492, 20.906], [2.002, 11.453, 20.918], [6.048, 8.496, 20.573], [6.011, 2.418, 20.555], [2.043, 8.49, 20.591], [2.075, 2.418, 20.613]]}, "structure_relaxed_in_r2scan": {"lattice_angstrom": [[8.029, 0.0, 0.0], [0.0, 12.044, 0.0], [2.056, 0.024, 37.017]], "species": ["Sb", "Sb", "Sb", "Sb", "Sb", "Sb", "Sb", "Sb", "Ti", "Ti", "Ti", "Ti", "Ti", "Ti", "Ti", "Ti", "As", "As", "As", "As", "As", "As", "Ti", "Al", "Al", "Al", "Al", "Al", "Al", "As", "As", "As", "As", "As", "As", "Ga", "Ga", "Ga", "Ga", "Ga", "Ga", "As", "As", "As", "As", "As", "As", "Al", "Al", "Al", "Al", "Al", "Al", "As", "As", "As", "As", "As", "As", "Ga", "Ga", "Ga", "Ga", "Ga", "Ga", "As", "As", "As", "As", "As", "As", "Al", "Al", "Al", "Al", "Al", "Al", "As", "As", "As", "As", "As", "As", "Ga", "Ga", "Ga", "Ga", "Ga", "Ga", "As", "As", "As", "As", "As", "As", "Al", "Al", "Al", "Al", "Al", "Al", "As", "As", "As", "As", "As", "As", "Ga", "Ga", "Ga", "Ga", "Ga", "Ga", "Ti", "As", "As", "As", "As", "As", "Sb", "As", "Sb", "Ti", "Ti", "Ti", "Ti", "Ti", "Ti", "Ti", "Ti", "Sb", "Sb", "Sb", "Sb", "Sb", "Sb", "Sb", "Sb", "Ti", "Ti", "Ti", "Ti", "Ti", "Ti", "Ti", "Ti", "Sb", "Sb", "Sb", "Sb", "Sb", "Sb", "Sb", "Sb", "Ti", "Ti", "Ti", "Ti", "Ti", "Ti", "Ti", "Ti"], "cartesian_positions_angstrom": [[1.998, 6.956, -15.109], [5.994, 6.946, -15.109], [1.996, 0.808, -15.08], [5.995, 0.827, -15.082], [3.996, 3.823, -14.042], [-0.02, 3.868, -13.991], [-0.016, 9.898, -13.877], [3.994, 9.902, -13.909], [2.048, 5.414, -12.762], [5.946, 5.415, -12.758], [1.984, 2.341, -12.688], [6.003, 2.34, -12.679], [1.986, 11.456, -12.526], [6.003, 11.451, -12.544], [2.006, 8.367, -12.513], [5.991, 8.368, -12.522], [3.999, 6.869, -12.02], [-0.016, 6.826, -11.964], [3.997, 0.863, -11.892], [-0.024, 0.883, -11.872], [2.322, 3.961, -10.717], [5.66, 3.967, -10.713], [-0.021, 4.731, -10.498], [5.995, 9.79, -10.098], [2.013, 9.801, -10.092], [2.082, 6.839, -10.042], [5.927, 6.844, -10.046], [2.054, 1.599, -9.949], [6.027, 1.632, -9.936], [-0.011, 10.058, -8.619], [4.007, 10.013, -8.581], [8.054, 1.945, -8.514], [4.007, 6.158, -8.554], [-0.006, 6.17, -8.497], [4.032, 1.872, -8.465], [4.018, 4.032, -7.208], [-0.004, 11.988, -7.081], [4.008, 8.084, -7.077], [0.005, 4.004, -7.109], [4.013, 11.946, -7.061], [-0.007, 8.205, -7.035], [6.025, -0.019, -5.656], [6.002, 4.024, -5.715], [6.01, 8.038, -5.652], [2.0, -0.019, -5.657], [2.034, 4.025, -5.713], [2.008, 8.039, -5.652], [6.022, 10.037, -4.256], [6.022, 2.007, -4.256], [6.022, 6.022, -4.256], [2.007, 10.037, -4.256], [2.007, 2.007, -4.256], [2.007, 6.022, -4.256], [0.0, 10.037, -2.844], [0.0, 2.007, -2.844], [0.0, 6.022, -2.844], [4.015, 10.037, -2.844], [4.015, 2.007, -2.844], [4.015, 6.022, -2.844], [0.0, 0.0, -1.422], [8.029, 4.015, -1.422], [8.029, 8.029, -1.422], [4.015, 12.044, -1.422], [4.015, 4.015, -1.422], [4.015, 8.029, -1.422], [6.022, 0.0, 0.0], [6.022, 4.015, 0.0], [6.022, 8.029, 0.0], [2.007, 0.0, 0.0], [2.007, 4.015, 0.0], [2.007, 8.029, 0.0], [6.022, 10.037, 1.411], [6.022, 2.007, 1.411], [6.022, 6.022, 1.411], [2.007, 10.037, 1.411], [2.007, 2.007, 1.411], [2.007, 6.022, 1.411], [0.0, 10.037, 2.822], [0.0, 2.007, 2.822], [0.0, 6.022, 2.822], [4.015, 10.037, 2.822], [4.015, 2.007, 2.822], [4.015, 6.022, 2.822], [0.0, 0.0, 4.245], [8.029, 4.015, 4.245], [8.029, 8.029, 4.245], [4.015, 12.044, 4.245], [4.015, 4.015, 4.245], [4.015, 8.029, 4.245], [6.011, -0.068, 5.66], [6.023, 4.009, 5.632], [6.026, 8.074, 5.696], [2.016, -0.02, 5.693], [2.007, 4.029, 5.618], [2.007, 8.06, 5.719], [5.98, 1.962, 6.993], [6.017, 6.027, 7.032], [2.027, 2.049, 7.029], [2.006, 5.991, 7.065], [6.011, 10.047, 7.217], [2.04, 10.058, 7.212], [8.009, 2.06, 8.331], [4.022, 5.884, 8.425], [4.006, 2.034, 8.432], [8.023, 6.061, 8.46], [0.013, 10.26, 8.649], [4.029, 10.043, 8.737], [7.221, 3.902, 9.634], [4.741, 3.948, 9.822], [4.052, 7.812, 9.866], [0.001, 0.309, 10.001], [4.029, 0.191, 10.033], [0.027, 8.662, 10.489], [0.025, 6.162, 10.921], [2.021, 0.673, 11.379], [6.027, 0.682, 11.394], [2.248, 7.169, 11.42], [5.845, 7.179, 11.447], [4.06, 3.925, 12.282], [0.028, 3.798, 12.27], [0.024, 9.924, 12.655], [4.044, 9.929, 12.749], [2.241, 2.379, 13.318], [2.156, 5.408, 13.292], [5.864, 2.375, 13.374], [5.932, 5.417, 13.348], [1.892, 11.396, 13.571], [6.192, 11.398, 13.585], [1.892, 8.442, 13.598], [6.191, 8.445, 13.627], [0.038, 1.073, 14.74], [0.037, 6.72, 14.765], [4.038, 0.812, 14.761], [4.035, 6.944, 14.753], [2.062, 9.92, 15.97], [2.022, 3.904, 15.776], [6.029, 9.932, 15.983], [6.068, 3.91, 15.801], [0.042, 5.358, 17.183], [0.04, 11.47, 17.039], [4.036, 5.381, 17.08], [4.035, 11.44, 17.167], [0.03, 8.373, 17.046], [0.034, 2.437, 17.16], [4.046, 8.389, 17.152], [4.042, 2.416, 17.074], [2.036, 6.904, 18.343], [2.034, 0.903, 18.336], [6.056, 6.893, 18.328], [6.057, 0.892, 18.309], [0.037, 9.927, 19.418], [0.039, 3.892, 19.532], [4.038, 9.924, 19.494], [4.036, 3.902, 19.466], [6.046, 5.422, 20.702], [6.065, 11.417, 20.684], [2.044, 5.427, 20.722], [2.025, 11.407, 20.716], [6.063, 8.445, 20.682], [6.036, 2.361, 20.653], [2.027, 8.438, 20.723], [2.054, 2.362, 20.705]]}}], "notes_on_the_results": {"notes": ["in cell 1 the two interfaces together are rich in the semiconductor's anions, as the search could choose among a face's endings and add atoms; a real contact with fewer to draw on could have another barrier", "in its cell the two crystals have mixed, so the interface isn't abrupt: the barrier there is that of the mixed layer found, and not of the contact's own crystal and face, and the interface energy includes the heat of that reaction, as far as this thin cell and short search let it go", "the search could add or remove atoms at the chemical potentials given, as if from a reservoir, and the interface energy includes what that gained; had the two crystals been their only source, with pure elements left over or the alloy's proportions shifted, the same cells would give 1.02 J/m², or less if those elements reacted in turn", "along (001) this ordered alloy is a stack of pure planes, and the search tried only three of each face's four endings, so which parent compound's layer meets the contact, and a surplus of up to a plane, may come from that limit or from only a slight preference"]}, "run_times": ["structure search with the learned potential PET-MAD (162 atoms): 518 s on 16 vCPUs (Intel Xeon).", "r²SCAN relaxation of a contact's cell in our DFT code (162 atoms): 231 s on 32 vCPUs (AMD EPYC).", "r²SCAN single point of a contact's cell in our DFT code (162 atoms): 54 s on 32 vCPUs (AMD EPYC).", "r²SCAN single point of the bulk semiconductor in our DFT code (4 atoms): 3 s on 16 vCPUs (AMD EPYC).", "r²SCAN single points of the bulk references in our DFT code, 5 runs (2 to 4 atoms): 5 to 17 s each on 8 vCPUs (AMD EPYC, Intel Xeon).", "r²SCAN single points of the bulk references in our DFT code, 2 runs (1 to 2 atoms): 5 to 6 s each on 16 vCPUs (AMD EPYC)."]}